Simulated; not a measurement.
{"formula": "Al2Se3", "space_group": "Cc", "property": "point defect", "of": {"defect": "Se on Al's site", "site": ["Al", "4a", 0, 0.0657, 0]}, "method": {"name": "DD-RSH-CAM supercell at one k-point, with the atoms held where r²SCAN left them after a search in PBEsol, and corrected for its size", "program": "VASP 6.6.1, with our DFT code for the band gap and the permittivities, and pydefect 0.10.1 for the correction"}, "notes": ["Only the nearest neighbours are listed, so longer bonds may be left out.", "The remaining notes are on the crystal's structure and ground state.", "The gap in r²SCAN is typically 20 to 30% too narrow, by our tests."], "caution": "Some of these results are doubtful; see the notes after them.", "structure": {"cell": {"a": 11.824, "b": 6.78, "c": 7.392, "beta": 121.09}, "sites": [["Al", "4a", 0, 0.0657, 0], ["Al", "4a", 0.1589, 0.4035, 0.4879], ["Se", "4a", 0.0292, 0.4139, 0.1035], ["Se", "4a", 0.2021, 0.0889, 0.6288], ["Se", "4a", 0.3628, 0.4112, 0.1152]], "relaxed_in": "r²SCAN", "starting_structure": "a measured one from the Crystallography Open Database"}, "values": {"host_band_gap_eV": 3.49, "stable_charges": [0, -1, -3], "further_charges_may_be_stable": true, "transition_levels": [{"charges": "0/-1", "above_valence_band_eV": 0.89, "below_conduction_band_eV": 2.6}, {"charges": "-1/-3", "above_valence_band_eV": 2.18, "below_conduction_band_eV": 1.31}]}, "ground_state": {"method": "r²SCAN", "program": "our DFT code", "energy_above_hull_meV_per_atom": 0, "magnetic_order": "none"}, "notes_on_the_results": {"notes": ["Charges from +3 to −3 were calculated, in a supercell of 50 atoms whose images lie 10.2 Å apart. There, at one mean-value k-point, away from Γ, VASP relaxed 27 defect structures with PBEsol, and then, with r²SCAN, the best at each charge that the defect held. A relaxation stops, often at its first step in the second functional, once it is predicted to gain under 4 meV more in the first or 8 meV in the second, and that gain is counted. One that runs out of steps may have up to 50 meV left. The size correction (after Kumagai and Oba) uses a static permittivity of 7.2 to 10.3 by axis. Of two sites it is on the one that is lowest at a charge of +3, by 0.04 eV in PBEsol. Its other charges were started only there, and on another site its levels may differ.", "VASP then ran DD-RSH-CAM on five of the defect's structures and on the perfect cell, with the atoms held. Those are the states that were stable in r²SCAN or might become so, and the hybrid hasn't tested any other charge. The valence-band top is the perfect cell's highest level, moved by r²SCAN's step from its k-point to the true top, and the gap of 3.5 eV is DD-RSH-CAM's by our DFT code. DD-RSH-CAM's share of exact exchange falls from 100% at short range to 19% at long range, which is the inverse of the crystal's electronic permittivity, and is half way between at 0.4 Å.", "As the Fermi level rises through the gap, the defect's charge seems to go from 0 to −1, then −3. (0/−1) lies 0.89 eV above the valence-band top and 2.60 eV below the conduction-band bottom. (−1/−3) lies 2.18 eV above the valence-band top and 1.31 eV below the conduction-band bottom. It takes more than one electron at once (negative U), and there the charge −2 lies 0.17 eV higher. No positive state was found to be stable in the gap (but no starting structure put a second hole into the first one's distortion).", "Counting from the valence-band top, the study from r²SCAN's energies, in HSE06's gap of 2.9 eV, has (0/−1) at 0.89 eV; (−1/−3) at 1.89 eV. That puts (0/−1) 2.00 eV and (−1/−3) 1.00 eV below HSE06's conduction-band bottom. That study's energy at a charge of 0 isn't plain r²SCAN's, whose self-interaction tends to spread a carrier. The trapped hole's energy is taken from its orbital, as calculated in the same structure without that carrier.", "At a charge of 0, with one unpaired electron and 83% of the atoms' spin on two Se, it has 3 Se at 2.32 to 2.74 Å, where Al had 4 Se at 2.32 to 2.45 Å (of which 1 Se is now 3.12 Å away), and lies 0.5 Å off the site. At a charge of −1, it has 3 Se at 2.34 to 2.75 Å, where Al had 4 Se at 2.32 to 2.45 Å (of which 1 Se is now 3.52 Å away), and lies 0.9 Å off the site. At a charge of −3, it has 1 Se at 2.40 Å and 2 Al at 2.44 to 2.73 Å, where Al had 4 Se at 2.32 to 2.45 Å (of which 3 Se are now 2.95 to 3.58 Å away), and lies 1.3 Å off the site, and one Se atom has moved 0.9 Å away from the defect's site.", "With self-interaction taken out, the study in r²SCAN traps a hole 0.89 eV from the valence-band top, at a charge of 0. Methods can differ by half an eV or more on such a carrier, even on one structure.", "At a charge of +1, r²SCAN's own state would be stable. It is left out, since this method can't put a further hole's energy on the same footing as the trapped first one's, so the defect may well turn positive.", "The study in r²SCAN has these doubts, which the hybrid hasn't tested. A separate search, for the crystal's doping limits, found this defect lower, with a formation energy at the valence-band top of 1.17 eV at a charge of +1, though perhaps on another site. So a stable charge or a level may be missing or wrong here."], "on_the_method": {"known_error": "This sort of defect wasn't checked systematically, but donors' levels deeper than 0.1 eV were 0.4 eV from measured ones on average, and anion vacancies' 0.2 eV."}}, "run_times": {"this_property": ["Our DFT code, r²SCAN DFPT permittivity and Born charges with their ground state (10 atoms, 60 k-points, further k-points of its own for the field's response): 26 s on 16 vCPUs (AMD EPYC).", "Our DFT code, RPA@r²SCAN dielectric matrix at one q-point with its ground state (10 atoms, 4 k-points, 1,058 empty bands, 150 eV screening cutoff): 30 s on 16 vCPUs (AMD EPYC).", "Our DFT code, DD-RSH-CAM single point (10 atoms, 36 k-points): 71 s on 16 vCPUs (AMD EPYC).", "Our DFT code, DD-RSH-CAM's screened stand-in single point with band energies (10 atoms, 36 k-points, bands at 5 k-points): 2.0 min on 16 vCPUs (AMD EPYC).", "Our DFT code, r²SCAN single point (10 atoms, 36 k-points): 8 s on 4 vCPUs (AMD EPYC).", "Our DFT code, HSE06 single point with band energies (10 atoms, 36 k-points, bands at 5 k-points): 94 s on 16 vCPUs (AMD EPYC).", "Our DFT code, r²SCAN single point with band energies (10 atoms, 75 k-points, bands at 4 k-points): 13 s on 4 vCPUs (AMD EPYC).", "Our DFT code, r²SCAN DFPT Γ-point phonons, permittivity and Born charges with their ground state (10 atoms, 60 k-points, further k-points of its own for the field's response): 46 s on 16 vCPUs (AMD EPYC).", "pydefect, finite-size charge corrections, 39 runs: 2 to 3 s each on 4 vCPUs (AMD EPYC), summing to 86 s.", "Its runs, timed or not, include those on the perfect crystal, and the semilocal search for the defect's structures."]}}